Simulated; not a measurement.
{"material": "amorphous SiO₂/largely crystalline HfO₂ with an oxide layer of U", "family": "dipole layers between amorphous silica and largely crystalline hafnia", "design": {"dopant": "U", "codopant": null, "share": 50}, "added_cations_1e14_per_cm2": {"U": 7.26}, "method": "Learned potentials made this structure. NEP89 quenched the two films, and PET-MAD relaxed them, and then, with every mass set to 25 u, melted the middle of the stack at 5000 K, held it at 3200 K for 4.5 ps, cooled it to 1400 K in 9 ps and then to 100 K, and relaxed it. r²SCAN at 500 eV (PAW, Γ point, dipole correction) then relaxed it for up to 12 steps, towards 0.12 eV/Å. Atoms tagged 0 stayed where the potentials put them, and those tagged 2 moved as one body. The undoped stacks' and crystalline oxides' values were calculated beforehand in the DFT code, with the same PAW files. A threshold shift is the vacuum step of a blank, which is the same stack with a layer of HfO₂, less this stack's.", "check_against_measurements": "This method missed its check: for six elements, differences between mean shifts were 0.32 V off, where 0.25 was allowed and predicting no change gives 0.44. That supports a large change's direction, and not its size. The other quantities are unchecked. No measured shift was compared for U.", "limits": "There is no silicon channel, gate metal or fixed charge, and the layer was put at the interface by hand. The potentials have no explicit long-range electrostatics. PET-MAD's energies favour large dipoles more than r²SCAN's do, so it probably exaggerates differences between layers. The slab's free faces can set its gap. The melt's height is fixed by an assumed volume for each oxide, which the added thickness mostly repeats.", "note": "This is one small glass. Its step scatters from glass to glass by 0.6 to 1.2 V, depending on the layer, so only the mean of many is a prediction. A state's shares are as the DFT code divides it among the atoms, and another division would give other shares.", "zero_of_the_shifts": "The blank only adds HfO₂ to HfO₂, which should shift nothing, yet its vacuum step lies 0.26 ± 0.05 V from that of the stack with no layer, for an unknown cause. So the zero of these shifts is unsure by about that much, and those from the blank were mostly more negative than the measured ones.", "threshold_shift_of_all_cells_V": {"mean": -0.264, "standard_error": 0.067, "cells": 119, "mean_from_the_stack_with_no_layer": -0.005}, "r2SCAN": {"vacuum_step_hafnia_less_silica_eV": -0.795, "slab_gap_eV": 1.501, "highest_filled_state_shares": {"Si": 0.0, "O": 0.95, "Hf": 0.05, "U": 0.0}, "lowest_empty_state_shares": {"Si": 0.0, "O": 0.09, "Hf": 0.0, "U": 0.9}, "threshold_shift_V": -0.167, "largest_force_left_eV_per_angstrom": 0.299, "dopants": {"U": {"effective_coordination_number": 3.77, "oxygen_bond_angstrom": 1.962, "share_of_its_oxygens_on_Si": 0.03, "share_of_its_oxygens_on_Hf": 0.58}}, "Si_O_Si_bridges": 47, "oxygens_on_one_Si": 2, "O_O_bonds": 0}, "structure_from_the_learned_potentials": {"cell_angstrom": [10.5, 10.5, 31.0], "elements": "Si O Si O O Si Si O Si O O O O Si O Si O O O O Si O Si O O Si Si Si O O O O Si O O Si O O O Si O O O Si O Si O O O O O O O Si Si O O O O O O O Si Si Si O Si O O Si O O Hf Hf Hf Hf Hf O O O Hf Hf O Hf Hf O O O O O O Hf O O O O O O Hf Hf O Hf O O O O O O Hf O O O Hf O Hf O Hf Hf O O O O O Hf O Hf O O O O O Hf Hf O Hf Hf O O O O O O O O O O O O O U O O O U O U U O O O O O O O O U O O O O U O U U O O", "tags": "11110010100100000000010111100001010100101010001010110011000111111111001122212222211122112112121211111212111212122212112122121212122112212111212211111111111111111111111111111111", "positions_angstrom": [[6.976, 4.753, 9.203], [4.765, 2.621, 11.936], [0.999, 0.788, 11.83], [0.692, 10.02, 12.815], [0.617, 8.298, 5.873], [5.634, 7.336, 8.554], [5.115, 4.157, 11.537], [6.863, 6.361, 9.003], [9.771, 9.307, 13.272], [8.092, 10.269, 7.949], [0.619, 5.64, 6.009], [5.236, 8.138, 9.892], [3.835, 1.949, 5.383], [0.667, 4.243, 6.839], [4.625, 6.351, 7.728], [8.202, 0.136, 6.355], [4.425, 3.103, 7.624], [7.179, 9.641, 5.543], [0.771, 4.534, 8.437], [8.822, 2.155, 8.584], [4.677, 1.736, 8.463], [5.574, 4.271, 9.96], [8.435, 2.931, 7.217], [2.942, 9.234, 9.443], [2.414, 8.044, 16.384], [2.883, 6.362, 11.531], [3.846, 1.414, 11.339], [1.352, 7.004, 6.469], [7.817, 1.752, 6.232], [5.42, 7.312, 5.381], [9.778, 3.491, 6.517], [0.692, 8.455, 10.379], [3.579, 0.453, 6.026], [5.794, 9.54, 15.732], [2.006, 3.444, 6.406], [4.037, 8.946, 10.611], [9.753, 10.49, 5.874], [1.272, 7.04, 8.102], [3.515, 7.849, 11.681], [5.799, 8.831, 5.948], [4.411, 10.36, 11.355], [2.869, 7.014, 5.92], [2.435, 1.476, 12.158], [7.788, 0.97, 8.998], [6.238, 1.427, 8.787], [0.658, 9.84, 6.371], [8.101, 4.348, 10.306], [2.009, 0.063, 5.816], [10.348, 6.139, 10.281], [0.725, 9.852, 7.98], [8.149, 0.469, 10.465], [8.595, 10.365, 12.892], [3.978, 0.544, 7.604], [3.627, 3.347, 6.228], [0.222, 7.282, 11.392], [1.12, 0.439, 10.255], [5.976, 8.555, 7.541], [4.214, 4.76, 5.63], [7.401, 4.099, 7.74], [1.431, 6.573, 12.27], [9.627, 7.923, 12.373], [3.757, 1.827, 9.782], [7.998, 3.955, 11.879], [1.069, 5.894, 9.231], [8.657, 1.103, 11.871], [3.956, 5.219, 11.971], [1.357, 9.578, 9.44], [9.166, 4.522, 12.77], [4.566, 9.791, 5.465], [4.319, 6.324, 6.125], [10.173, 1.718, 11.886], [2.485, 5.893, 10.022], [6.799, 4.508, 24.087], [9.386, 2.754, 25.185], [4.136, 9.757, 25.178], [0.663, 6.366, 21.428], [9.388, 9.754, 25.183], [8.239, 1.008, 25.611], [5.39, 6.255, 23.602], [2.668, 6.256, 23.798], [1.552, 4.508, 24.089], [7.511, 2.54, 21.271], [1.32, 4.449, 22.034], [7.798, 6.343, 21.224], [9.385, 6.253, 25.185], [5.43, 4.51, 25.562], [9.211, 1.361, 21.866], [8.98, 2.934, 19.982], [0.18, 8.009, 25.551], [0.478, 6.322, 19.356], [2.45, 8.604, 19.156], [1.552, 8.008, 24.082], [6.725, 7.962, 22.009], [8.238, 4.508, 25.613], [9.636, 8.924, 14.806], [0.179, 4.503, 25.559], [7.911, 8.632, 17.588], [0.054, 6.3, 16.722], [5.959, 9.708, 21.344], [9.04, 10.001, 18.621], [5.471, 5.035, 16.312], [6.801, 8.002, 24.083], [5.668, 2.433, 16.972], [2.665, 2.759, 23.802], [7.519, 6.4, 16.491], [5.799, 9.134, 19.378], [10.368, 8.744, 17.606], [0.141, 2.75, 23.603], [0.275, 2.699, 21.428], [7.92, 6.253, 23.791], [4.062, 10.144, 21.115], [5.387, 2.765, 23.602], [6.803, 1.007, 24.084], [2.665, 9.758, 23.79], [1.028, 2.276, 18.004], [5.428, 1.009, 25.55], [9.626, 9.725, 21.7], [2.218, 10.09, 20.544], [8.239, 8.0, 25.611], [5.134, 7.334, 17.649], [7.915, 2.759, 23.797], [2.989, 8.011, 25.608], [8.099, 1.26, 15.494], [4.136, 2.759, 25.188], [6.106, 2.219, 19.842], [1.55, 1.007, 24.084], [9.356, 7.648, 21.548], [2.989, 1.006, 25.609], [9.915, 1.106, 17.749], [0.138, 9.758, 23.598], [5.43, 8.008, 25.554], [9.168, 7.706, 16.283], [9.55, 4.653, 18.984], [2.988, 4.51, 25.619], [4.138, 6.258, 25.187], [6.229, 5.812, 18.115], [5.388, 9.753, 23.595], [1.395, 8.242, 21.914], [5.741, 6.241, 20.278], [4.319, 0.41, 18.061], [0.145, 6.252, 23.604], [9.479, 5.098, 21.157], [0.179, 1.002, 25.557], [7.912, 9.754, 23.801], [6.87, 4.445, 21.861], [2.723, 5.412, 17.324], [9.156, 6.25, 14.612], [2.162, 1.173, 19.258], [8.037, 6.109, 19.224], [10.2, 4.613, 14.792], [6.498, 4.579, 12.383], [2.796, 2.736, 17.112], [7.86, 3.98, 15.16], [1.56, 7.385, 17.851], [0.252, 2.906, 14.724], [5.807, 9.338, 17.507], [4.391, 4.962, 20.998], [5.81, 6.866, 14.094], [2.898, 6.119, 20.724], [7.716, 2.377, 12.13], [4.813, 4.36, 18.796], [0.095, 9.948, 20.039], [7.346, 0.571, 18.018], [7.636, 3.91, 18.009], [6.615, 0.945, 22.051], [6.8, 5.512, 14.683], [8.036, 9.834, 20.451], [1.382, 1.06, 21.896], [1.709, 5.121, 14.756], [4.251, 3.878, 14.384], [3.411, 4.551, 15.832], [3.75, 3.212, 20.881], [7.9, 2.312, 16.915], [4.479, 2.25, 18.587], [10.108, 3.7, 17.208], [0.82, 3.501, 19.547]]}, "structure_after_r2SCAN": {"cell_angstrom": [10.5, 10.5, 31.0], "elements": "Si O Si O O Si Si O Si O O O O Si O Si O O O O Si O Si O O Si Si Si O O O O Si O O Si O O O Si O O O Si O Si O O O O O O O Si Si O O O O O O O Si Si Si O Si O O Si O O Hf Hf Hf Hf Hf O O O Hf Hf O Hf Hf O O O O O O Hf O O O O O O Hf Hf O Hf O O O O O O Hf O O O Hf O Hf O Hf Hf O O O O O Hf O Hf O O O O O Hf Hf O Hf Hf O O O O O O O O O O O O O U O O O U O U U O O O O O O O O U O O O O U O U U O O", "tags": "11110010100100000000010111100001010100101010001010110011000111111111001122212222211122112112121211111212111212122212112122121212122112212111212211111111111111111111111111111111", "positions_angstrom": [[6.985, 4.756, 9.222], [4.764, 2.64, 11.952], [0.996, 0.831, 11.815], [0.69, 10.073, 12.811], [0.617, 8.298, 5.873], [5.634, 7.336, 8.554], [5.105, 4.176, 11.557], [6.863, 6.361, 9.003], [9.772, 9.369, 13.272], [8.092, 10.269, 7.949], [0.619, 5.64, 6.009], [5.23, 8.143, 9.887], [3.835, 1.949, 5.383], [0.667, 4.243, 6.839], [4.625, 6.351, 7.728], [8.202, 0.136, 6.355], [4.425, 3.103, 7.624], [7.179, 9.641, 5.543], [0.771, 4.534, 8.437], [8.822, 2.155, 8.584], [4.677, 1.736, 8.463], [5.575, 4.289, 9.984], [8.435, 2.931, 7.217], [2.934, 9.242, 9.451], [2.201, 8.442, 16.6], [2.872, 6.373, 11.54], [3.851, 1.429, 11.345], [1.352, 7.004, 6.469], [7.817, 1.752, 6.232], [5.42, 7.312, 5.381], [9.778, 3.491, 6.517], [0.675, 8.488, 10.383], [3.579, 0.453, 6.026], [5.324, 9.855, 15.778], [2.006, 3.444, 6.406], [4.036, 8.955, 10.611], [9.753, 10.49, 5.874], [1.272, 7.04, 8.102], [3.519, 7.852, 11.677], [5.799, 8.831, 5.948], [4.407, 10.372, 11.352], [2.869, 7.014, 5.92], [2.434, 1.504, 12.146], [7.788, 0.97, 8.998], [6.238, 1.427, 8.787], [0.658, 9.84, 6.371], [8.09, 4.385, 10.366], [2.009, 0.063, 5.816], [10.348, 6.167, 10.289], [0.725, 9.852, 7.98], [8.139, 0.513, 10.481], [8.587, 10.419, 12.898], [3.978, 0.544, 7.604], [3.627, 3.347, 6.228], [0.221, 7.316, 11.397], [1.109, 0.471, 10.245], [5.976, 8.555, 7.541], [4.214, 4.76, 5.63], [7.401, 4.099, 7.74], [1.428, 6.61, 12.276], [9.642, 7.972, 12.396], [3.767, 1.838, 9.787], [7.972, 4.015, 11.952], [1.065, 5.896, 9.235], [8.654, 1.159, 11.878], [3.943, 5.23, 12.019], [1.352, 9.602, 9.444], [9.079, 4.61, 12.914], [4.566, 9.791, 5.465], [4.319, 6.324, 6.125], [10.172, 1.767, 11.882], [2.478, 5.882, 10.039], [6.477, 4.861, 24.149], [9.064, 3.108, 25.248], [3.814, 10.11, 25.241], [0.379, 6.694, 21.484], [9.066, 10.107, 25.245], [7.917, 1.361, 25.673], [5.068, 6.608, 23.665], [2.346, 6.61, 23.86], [1.23, 4.861, 24.152], [7.199, 2.881, 21.383], [1.006, 4.795, 22.09], [7.512, 6.709, 21.299], [9.063, 6.606, 25.247], [5.108, 4.863, 25.624], [8.892, 1.695, 21.962], [8.624, 3.264, 20.072], [-0.142, 8.362, 25.614], [0.192, 6.559, 19.411], [2.139, 8.908, 19.282], [1.23, 8.361, 24.144], [6.414, 8.317, 22.06], [7.916, 4.861, 25.676], [9.642, 9.062, 14.828], [-0.143, 4.856, 25.622], [7.65, 9.074, 17.401], [-0.04, 6.581, 16.711], [5.672, 10.051, 21.35], [8.743, 10.272, 18.664], [5.31, 5.341, 16.127], [6.479, 8.355, 24.146], [5.194, 2.816, 17.171], [2.343, 3.112, 23.864], [7.38, 6.637, 16.583], [5.551, 9.351, 19.394], [10.1, 8.916, 17.781], [-0.181, 3.103, 23.666], [-0.029, 3.034, 21.53], [7.598, 6.606, 23.854], [3.808, 10.632, 21.011], [5.064, 3.118, 23.665], [6.48, 1.36, 24.146], [2.343, 10.111, 23.853], [0.664, 2.526, 18.101], [5.106, 1.362, 25.613], [9.282, 10.102, 21.776], [1.904, 10.344, 20.696], [7.917, 8.353, 25.673], [4.913, 7.555, 17.639], [7.593, 3.112, 23.859], [2.667, 8.364, 25.671], [7.551, 1.477, 15.603], [3.814, 3.112, 25.25], [5.746, 2.551, 19.973], [1.228, 1.36, 24.146], [9.08, 7.999, 21.587], [2.667, 1.359, 25.672], [9.528, 1.389, 17.775], [-0.184, 10.112, 23.66], [5.108, 8.361, 25.617], [9.001, 7.964, 16.322], [9.228, 4.954, 19.078], [2.666, 4.864, 25.681], [3.815, 6.611, 25.25], [5.996, 6.041, 18.113], [5.066, 10.106, 23.658], [1.14, 8.598, 21.954], [5.444, 6.605, 20.312], [4.015, 0.661, 18.124], [-0.177, 6.606, 23.667], [9.176, 5.441, 21.223], [-0.143, 1.355, 25.62], [7.59, 10.108, 23.864], [6.548, 4.808, 21.9], [2.659, 5.683, 17.207], [8.969, 6.436, 14.688], [1.868, 1.447, 19.334], [7.74, 6.442, 19.287], [10.089, 4.754, 14.98], [6.457, 4.622, 12.435], [2.454, 2.986, 17.296], [7.759, 4.174, 15.284], [1.369, 7.606, 17.967], [0.089, 3.009, 14.979], [5.466, 9.58, 17.525], [4.141, 5.304, 20.978], [6.12, 7.259, 13.987], [2.589, 6.418, 20.71], [7.719, 2.429, 12.176], [4.519, 4.707, 18.906], [-0.228, 10.322, 20.118], [6.99, 0.914, 18.16], [7.345, 4.223, 18.075], [6.316, 1.26, 22.11], [6.819, 5.779, 14.674], [7.712, 10.169, 20.492], [1.072, 1.396, 21.966], [1.542, 5.196, 14.781], [3.875, 3.558, 14.562], [3.276, 4.533, 15.92], [3.357, 3.598, 20.886], [7.468, 2.567, 17.004], [4.06, 2.438, 18.827], [9.865, 4.04, 17.297], [0.483, 3.744, 19.638]]}, "run_times": ["melt and quench of 2 cells with the learned potential PET-MAD, 64 runs (176 atoms): 2,322 to 5,152 s each on 4 vCPUs (AMD EPYC, Intel Xeon).", "r²SCAN relaxation, 127 runs (176 atoms): 468 to 9,899 s each on 16 vCPUs (AMD EPYC, Intel Xeon).", "HSE06 single point, 4 runs (176 atoms): 691 to 1,403 s each on 16 vCPUs (AMD EPYC, Intel Xeon)."]}